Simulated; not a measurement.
{"formula": "HfCoNiPt", "space_group": "Pmmm", "property": "magnetic moments under pressure", "method": {"name": "r²SCAN, from cells of slightly less and more volume with the shape and atoms relaxed, at 0 K", "program": "dft", "known_error": "In our tests of r²SCAN on three strongly magnetic metals, the net moment's fall with pressure was within 12% of the measured one in two of them, but three times too small in YFe₂, and in 29 crystals whose d ln m/d ln V was 1 or more, another meta-GGA found no magnetic order in half, and typically differed by a factor of two in the rest."}, "notes": ["The values leave out spin–orbit coupling.", "The remaining notes are on the crystal's structure and ground state.", "r²SCAN puts the magnetic metals Cr, Fe and Co too low in energy beside many of their compounds, so one that has been made can seem unstable, most of all where that element is among its competing phases.", "r²SCAN can give a metal moments that are too large, or that the real one lacks, and can choose the wrong order."], "values": {"log_moment_slope_with_log_volume": 1.53, "hydrostatic_bulk_modulus_GPa": 209}, "structure": {"cell": {"a": 3.726, "b": 3.802, "c": 3.907}, "sites": [["Hf", "1a", 0, 0, 0], ["Co", "1f", 0.5, 0.5, 0], ["Ni", "1d", 0.5, 0, 0.5], ["Pt", "1g", 0, 0.5, 0.5]], "relaxed_in": "r²SCAN", "starting_structure": "a calculated one from the Alexandria database"}, "ground_state": {"method": "r²SCAN", "program": "dft", "energy_above_hull_meV_per_atom": 66, "magnetic_order": "ferromagnetic"}, "notes_on_the_results": {"notes": ["With 2% less and more volume (steps of 0.02 in ln V), and the shape and atoms relaxed, in the same magnetic order, the pressure changes by +4.39 and −3.99 GPa, which is a bulk modulus of 209 GPa. Each 1% of volume changes a by 0.40%, b by 0.32% and c by 0.28%.", "The integral of the spin density's size, which is 0.49 μB per atom, changes by −3.04% when squeezed and by +3.09% when stretched, so d ln m/d ln V is 1.53. The net moment changes by −0.007 and +0.005 μB per formula unit."]}, "run_times": {"this_property": ["r²SCAN relaxation in a fixed cell, 6 runs (4 atoms, 3,744 k-points, spin-polarised, 1 step): 16 to 32 s each on 16 vCPUs (AMD EPYC), summing to 2.2 min."]}}